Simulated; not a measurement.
{"subject": "InSb with Ge on 3.12% of the In sites (4.5×10²⁰ cm⁻³)", "series": ["Dopants on 3.12% of the In sites of InSb (4.5×10²⁰ cm⁻³)", "Ge on In in InSb"], "host": {"name": "InSb", "space_group": "F-43m", "conventional_vectors_ang": {"a": [6.521, 0.0, 0.0], "b": [0.0, 6.521, 0.0], "c": [0.0, 0.0, 6.521]}, "about": "Its lattice was relaxed beforehand in our DFT code, with r²SCAN+rVV10.", "conduction_edge_at": "Γ", "valence_edge_at": "Γ"}, "cell": {"about": "One neutral dopant in a periodic cell with the undoped lattice, so the dopants form an ordered array, all of them substitutional, with no pairs, clusters or compensating defects. It doesn't show whether so much can be dissolved, or how much of it would be active in a real sample. In particular, one neutral dopant can't form a negative DX centre by taking another's electron.", "formula": "In31Sb32Ge", "nearest_dopants_apart_ang": 13.0, "vectors_ang": [[13.041, 0.0, 0.0], [0.0, 13.041, 0.0], [0.0, 0.0, 13.041]]}, "structure": {"method": "r²SCAN in VASP 6.6.1 (our patched build), on a k-mesh of 3×3×3, through Γ, with our own optimiser. PBEsol first relaxed 6 starts with no symmetry in a cell of 64 atoms: the dopant on its site, with its neighbours moved out or in, with a bond broken in either of two ways, and shaken. r²SCAN then relaxed the lowest few there, each with the symmetry that it nearly had, and the best once more with no symmetry and a bond stretched. A form with less symmetry is taken only if it's lower by about 0.03 eV. In r²SCAN, a dopant whose valence differs from the replaced atom's began with a moment, and unless one is given lost it, or was lower without it. A hybrid's own relaxation, which wasn't run, might trap a carrier that this leaves free.", "site": "In site, beside 4 Sb", "point_group": "-43m", "keeps_the_site's_symmetry": true, "dopant's_move_ang": 0.0, "bonds_ang": ["Sb 2.730", "Sb 2.730", "Sb 2.730", "Sb 2.730"], "the_replaced_atom's_bonds_ang": ["Sb 2.824", "Sb 2.824", "Sb 2.824", "Sb 2.824"], "atoms_near_the_dopant_ang": ["Ge 0.000 0.000 0.000", "Sb -1.576 1.576 -1.576", "Sb -1.576 -1.576 1.576", "Sb 1.576 1.576 1.576", "Sb 1.576 -1.576 -1.576"]}, "lattice_strain": {"no_result": "It's left out, as this cell's k-mesh is too coarse. "}, "bands": {"method": "Each method is a self-consistent run in VASP 6.6.1 (our patched build) on the structure above, with a Gaussian smearing of 0.08 eV and no spin–orbit coupling. Our own script unfolds its orbitals by projecting them on the host's Bloch states. A doped cell's band edge is where most of the weight of the host's edge state has gone, so the dopant's own states may lie in the gap beyond it. Where the dopant splits degenerate states, an edge or valley is the mean of those that fold onto one k-point of the cell. Changes are from the same cell with no dopant, and an edge's own shift is against the mean potential at the cores of the host's atoms beyond the dopant's neighbours. A share on an atom is that of the weight within all the atoms' spheres. Carriers count as free where over half of their orbital (or 35%, if that gives a whole number of them) lies on the host's few states nearest the edge, or nearly all on its nearest dozen, and the edge itself holds some. Two filled orbitals that share one such state evenly count as one. The plane waves reach 430 eV, with the PAW files Ge_d_GW, In_d_GW and Sb_GW. The undoped host's Fermi surface for that many carriers comes from fine k-meshes of its primitive cell, in the same method, at 0 K, and gives the rigid bands' values. The unfolded band's shift and slope at 2 pairs of k-points then give the values with the dopant, and those with the same carriers in a uniform background in its place. Those points lie away from the array's Bragg planes, on HSE06's surface for the nearest of 0.5, 1, 2 or 3 carriers in the cell. An ordered array also slows an orbital just by mixing in the host's states that it folds nearby, as a random alloy wouldn't. So the slope is divided by that which the same mixture of up to 14 of the nearest would have in the rigid bands. The Fermi level and the edges keep the array's repulsion between those states, except among nearly level ones, whose mean is taken. The optical mass is ne²/ε₀ωp², with ωp unscreened, so a measured plasma edge lies lower by about √ε∞. It has no enhancement by phonons. None of these functionals has the carriers' dynamical screening, which narrows a real doped crystal's gap, and only the hybrid has part of their exchange. The absorption edge is the lowest vertical transition that the carriers don't block, whether or not it's allowed, with no excitons or band tails. The band that holds no carriers is taken to shift as its edge does.", "known_error": "The masses missed our check against measured plasma energies: for 10 pairs of host and dopant, HSE06's median error was 32%, and the meta-GGAs' 19 to 34%. In HSE06, Mo in In₂O₃ got no mass, and counts as a miss. P in Ge was within 1%, Sn in In₂O₃ about 10% too light, C in GaAs 45% too heavy, and Nb in SrTiO₃ 65% too light. Two labs' masses for Al in ZnO themselves differ by a factor of 1.8. The rise of the absorption edge, or of the Fermi level over the valence edge, missed our check: for 10 donors in oxides and GaN, HSE06's was always above the measured one, by a median of 0.24 eV, or 82%, and the meta-GGAs' by 0.23 to 0.29 eV. It had the right order in 39 of the 41 pairs of one lab's samples that differ by over 0.05 eV. The gap's narrowing by carriers missed our check: for Si in β-Ga₂O₃ and Zn in GaAs, HSE06 gave only about 12% of that inferred from measurements, and the meta-GGAs about 5%. In our tests on F in ZnO and Al in Si, a cutoff of 620 eV with finer grids moved the meta-GGAs' change of gap, Fermi level and mass by at most 1%. For Al in 54 atoms of Si, a finer k-mesh moved HSE06's by 3%, 1% and under 1%. The array's shape matters. For 147 dopants in two shapes of cell, scaled to one concentration, r²SCAN's change of gap differed by a median of 0.012 eV (28% of it), and for one in ten by over 0.04 eV, or more than its own size. Between two shapes of cell, for 120 donors and acceptors in r²SCAN, the dopant's effect on the Fermi level differed by a median of 0.006 eV (2% of its depth), and for one in ten by over 0.04 eV (9%). Its effect on the mass differed by under 4% of the mass for nine in ten.", "HSE06, a screened hybrid": {"k_mesh": "2×2×2, shifted off Γ", "spin": "It was run without spin.", "outcome": "Each dopant gives 1 free electron to the host's conduction band, or 4.5×10²⁰ cm⁻³.", "undoped_gap_eV": 0.323, "gap_change_eV": -0.22, "conduction_edge": {"shift_eV": -0.252, "weight_kept_percent": 78, "on_the_dopant_percent": 5.8, "split_between": [{"shift_eV": -0.252, "weight_percent": 77}, {"shift_eV": 0.412, "weight_percent": 19}]}, "valence_edge": {"shift_eV": -0.033, "weight_kept_percent": 99, "on_the_dopant_percent": 0.4}, "free_electrons": {"undoped_in_a_uniform_background": {"gap_change_eV": -0.012, "fermi_level_above_the_conduction_edge_eV": 0.973, "absorption_edge's_rise_eV": 1.014, "optical_mass_in_electron_masses": 0.175, "unscreened_plasma_energy_eV": 1.89}, "undoped_with_rigid_bands": {"fermi_level_above_the_conduction_edge_eV": 0.979, "absorption_edge's_rise_eV": 1.031, "optical_mass_in_electron_masses": 0.176, "unscreened_plasma_energy_eV": 1.88, "states_at_the_fermi_level_per_eV_cm3": 2.5e+21}}, "notes": ["We couldn't follow the unfolded band at the sampled k-points, where the dopant mixes strongly with it or another band crosses it, so it's given no Fermi level or mass."]}, "r²SCAN, a meta-GGA": {"k_mesh": "3×3×3, through Γ", "spin": "It was started with a moment, and lost it.", "outcome": "Each dopant gives 1 free electron to the host's conduction band, or 4.5×10²⁰ cm⁻³.", "gap_change_eV": -0.196, "conduction_edge": {"shift_eV": -0.228, "weight_kept_percent": 78, "on_the_dopant_percent": 5.3, "split_between": [{"shift_eV": -0.228, "weight_percent": 78}, {"shift_eV": 0.391, "weight_percent": 18}]}, "valence_edge": {"shift_eV": -0.032, "weight_kept_percent": 99, "on_the_dopant_percent": 0.3}, "free_electrons": {"undoped_in_a_uniform_background": {"gap_change_eV": -0.002, "fermi_level_above_the_conduction_edge_eV": 0.938, "absorption_edge's_rise_eV": 0.982, "optical_mass_in_electron_masses": 0.179, "unscreened_plasma_energy_eV": 1.87}, "undoped_with_rigid_bands": {"fermi_level_above_the_conduction_edge_eV": 0.942, "absorption_edge's_rise_eV": 0.988, "optical_mass_in_electron_masses": 0.179, "unscreened_plasma_energy_eV": 1.86, "states_at_the_fermi_level_per_eV_cm3": 2.6e+21}, "rigid_bands'_change_with_spin_orbit_coupling": {"fermi_level's_depth_eV": -0.122, "optical_mass_percent": -1}}, "notes": ["We couldn't follow the unfolded band at the sampled k-points, where the dopant mixes strongly with it or another band crosses it, so it's given no Fermi level or mass.", "The conduction edge has fallen below the valence edge, so the gap is inverted."]}, "TASK, a meta-GGA made for band gaps": {"k_mesh": "3×3×3, through Γ", "spin": "It was started with a moment, and lost it.", "outcome": "Each dopant gives 1 free electron to the host's conduction band, or 4.5×10²⁰ cm⁻³.", "gap_change_eV": -0.224, "conduction_edge": {"shift_eV": -0.256, "weight_kept_percent": 79, "on_the_dopant_percent": 6.5, "split_between": [{"shift_eV": -0.257, "weight_percent": 79}, {"shift_eV": 0.446, "weight_percent": 18}]}, "valence_edge": {"shift_eV": -0.032, "weight_kept_percent": 99, "on_the_dopant_percent": 0.3}, "free_electrons": {"undoped_in_a_uniform_background": {"gap_change_eV": -0.01, "fermi_level_above_the_conduction_edge_eV": 0.991, "absorption_edge's_rise_eV": 1.046, "optical_mass_in_electron_masses": 0.19, "unscreened_plasma_energy_eV": 1.81}, "undoped_with_rigid_bands": {"fermi_level_above_the_conduction_edge_eV": 0.994, "absorption_edge's_rise_eV": 1.06, "optical_mass_in_electron_masses": 0.191, "unscreened_plasma_energy_eV": 1.8, "states_at_the_fermi_level_per_eV_cm3": 2.8e+21}}, "notes": ["We couldn't follow the unfolded band at the sampled k-points, where the dopant mixes strongly with it or another band crosses it, so it's given no Fermi level or mass."]}, "LAK, a meta-GGA made for gaps and bonding": {"k_mesh": "3×3×3, through Γ", "spin": "It was started with a moment, and lost it.", "outcome": "Each dopant gives 1 free electron to the host's conduction band, or 4.5×10²⁰ cm⁻³.", "gap_change_eV": -0.221, "conduction_edge": {"shift_eV": -0.252, "weight_kept_percent": 73, "on_the_dopant_percent": 6.4, "split_between": [{"shift_eV": -0.255, "weight_percent": 72}, {"shift_eV": 0.325, "weight_percent": 24}]}, "valence_edge": {"shift_eV": -0.031, "weight_kept_percent": 99, "on_the_dopant_percent": 0.3}, "free_electrons": {"undoped_in_a_uniform_background": {"gap_change_eV": -0.006, "fermi_level_above_the_conduction_edge_eV": 0.86, "absorption_edge's_rise_eV": 0.9, "optical_mass_in_electron_masses": 0.184, "unscreened_plasma_energy_eV": 1.84}, "undoped_with_rigid_bands": {"fermi_level_above_the_conduction_edge_eV": 0.861, "absorption_edge's_rise_eV": 0.907, "optical_mass_in_electron_masses": 0.184, "unscreened_plasma_energy_eV": 1.84, "states_at_the_fermi_level_per_eV_cm3": 2.7e+21}}, "notes": ["We couldn't follow the unfolded band at the sampled k-points, where the dopant mixes strongly with it or another band crosses it, so it's given no Fermi level or mass."]}}, "run_times": ["PBEsol relaxation of a doped cell in VASP, 6 runs (64 atoms): 110 to 296 s each on 16 vCPUs (AMD EPYC, Intel Xeon).", "r²SCAN relaxation of a doped cell in VASP, 3 runs (64 atoms): 768 to 6,205 s each on 32 vCPUs (AMD EPYC, Intel Xeon).", "r²SCAN bands of the doped cell in VASP, 2 runs (64 atoms): 1,643 to 2,349 s each on 32 vCPUs (AMD EPYC).", "r²SCAN bands of the undoped cell in VASP (64 atoms): 1,020 s on 32 vCPUs (AMD EPYC).", "r²SCAN bands of the undoped cell with carriers in a uniform background in VASP (64 atoms): 1,130 s on 32 vCPUs (AMD EPYC).", "TASK bands of the doped cell in VASP (64 atoms): 1,920 s on 32 vCPUs (Intel Xeon).", "TASK bands of the undoped cell in VASP (64 atoms): 1,299 s on 32 vCPUs (AMD EPYC).", "TASK bands of the undoped cell with carriers in a uniform background in VASP (64 atoms): 926 s on 32 vCPUs (AMD EPYC).", "LAK bands of the doped cell in VASP (64 atoms): 2,521 s on 32 vCPUs (AMD EPYC).", "LAK bands of the undoped cell in VASP (64 atoms): 896 s on 32 vCPUs (AMD EPYC).", "LAK bands of the undoped cell with carriers in a uniform background in VASP (64 atoms): 983 s on 32 vCPUs (Intel Xeon).", "HSE06 bands of the doped cell in VASP (64 atoms): 8,159 s on 32 vCPUs (AMD EPYC).", "HSE06 bands of the undoped cell in VASP (64 atoms): 7,556 s on 32 vCPUs (Intel Xeon).", "HSE06 bands of the undoped cell with carriers in a uniform background in VASP (64 atoms): 7,607 s on 32 vCPUs (Intel Xeon).", "r²SCAN stress of the doped cell in VASP (64 atoms): 1,760 s on 32 vCPUs (AMD EPYC).", "r²SCAN stress of the undoped cell in VASP (64 atoms): 796 s on 32 vCPUs (Intel Xeon)."]}